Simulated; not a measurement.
{"formula": "RbYO2", "space_group": "R-3m", "property": "point defect", "of": {"defect": "Rb on Y's site"}, "method": {"name": "r²SCAN supercell at one k-point, searched from several starting structures in PBEsol, relaxed in VASP, given its energies by single points in our DFT code, corrected for its size, and set against HSE06's band edges", "program": "VASP 6.6.1 for the supercells' structures, with our DFT code for their energies, our DFT code for the band edges and the permittivity, and pydefect 0.10.1 for the correction", "known_error": "This sort of defect wasn't checked systematically, but donors' levels deeper than 0.1 eV were 0.4 eV from measured ones on average, and anion vacancies' 0.6 eV, and localised holes were up to 0.8 eV too deep; formation energies were 0.5 eV off for Schottky and Frenkel pairs, nearly all in halides, and a like calculation of neutral oxygen vacancies was 0.8 eV off. All those tests but the oxygen vacancies' had VASP's energies for the supercells, and not our DFT code's. The cells weren't relaxed again in our DFT code, which would usually change the energies only slightly. A capture's relaxation and emission peak are more sensitive to that."}, "notes": ["Charges from +2 to −2 were calculated, in a supercell of 48 atoms whose images lie 9.7 Å apart. There, at one mean-value k-point, away from Γ, VASP relaxed 17 defect structures with PBEsol, and then, with r²SCAN, the best at each charge that the defect held. A relaxation stops, often at its first step in the second functional, once it is predicted to gain under 4 meV more in the first or 8 meV in the second, and that gain is counted. One that runs out of steps may have up to 50 meV left. The size correction (after Kumagai and Oba) uses a static permittivity of 9.9 to 16.1 by axis.", "The remaining notes are on the crystal's structure and ground state.", "The gap in r²SCAN is typically 20 to 30% too narrow, by our tests."], "caution": "Some of these results are doubtful; see the notes after them.", "values": {"host_band_gap_eV": 5.16, "stable_charges": [0, -1, -2], "further_charges_may_be_stable": true, "transition_levels": [{"charges": "0/-1", "above_valence_band_eV": null, "below_conduction_band_eV": null}, {"charges": "-1/-2", "above_valence_band_eV": 1.7, "below_conduction_band_eV": 3.46, "kind": "hole localised at the defect"}], "formation_energy_with_fermi_level_at_valence_band_top_eV": {"0": null, "-1": 3.69, "-2": 5.39}, "formation_energy_with_fermi_level_in_mid_gap_eV": 0.23, "growth_for_these_energies": {"favours_the_defect": "most", "chemical_potentials_from_elements_at_0_K_eV": {"Rb": -0.93, "Y": -8.25}, "in_equilibrium_with": ["solid Rb₂O₂ from the Materials Project"]}, "opposite_growth": {"chemical_potentials_from_elements_at_0_K_eV": {"Rb": 0.0, "Y": -3.25}, "in_equilibrium_with": ["elemental Rb", "solid Y₂O₃ from the Materials Project"], "adds_to_formation_energy_eV": 4.07}, "unpaired_electrons": {"-1": 1, "-2": 0}, "capture_of_a_carrier": {"charge_before": -1, "captures": "electron", "zero_phonon_line_eV": 3.46, "relaxation_energy_eV": 1.0, "mean_phonon_energy_meV": 38, "huang_rhys_factor": 26.2, "classical_barrier_to_nonradiative_capture_eV": 1.51, "emission_peak_if_radiative_eV": 2.46, "emission_width_at_300_K_eV": 0.58}}, "structure": {"cell": {"a": 3.482, "c": 19.517}, "sites": [["Rb", "3a", 0, 0, 0], ["Y", "3b", 0, 0, 0.5], ["O", "6c", 0, 0, 0.2253]], "relaxed_in": "r²SCAN", "starting_structure": "a calculated one from the Materials Project"}, "ground_state": {"method": "r²SCAN", "program": "our DFT code", "energy_above_hull_meV_per_atom": 0, "magnetic_order": "none"}, "notes_on_the_results": {"notes": ["Aligned by the mean electrostatic potential, HSE06's valence-band top lies 0.74 eV below r²SCAN's, and its conduction-band bottom 0.28 eV above r²SCAN's, whose gap is 4.14 eV with the supercell's settings. Unless it is said below, a deep level stays put while those edges move, so its depth changes by that edge's shift.", "The formation energies and levels are from single points in our DFT code with r²SCAN, at the same k-point, on the structures that VASP relaxed: the perfect cell's and the defect's at charges of +2, +1, 0, −1 and −2, and also as the trapped hole distorts it. The elements' energies are our DFT code's too, as the chemical potentials are. The structures, the spins, the orbitals that decide which states count, the band masses and the relaxation that follows a capture are VASP's. So are r²SCAN's own gap and band edges above, and the energy by which the perfect crystal traps a carrier, which therefore compares only roughly with the energies here.", "The level (0/−1) isn't given: a further hole may well be held like the one before it, but this method can't show how deeply. At the level (−1/−2) the hole is localised on a single O (one with 4 Rb and 2 Y neighbours). Its energy is taken from the orbital that it empties, in the distorted cell with that orbital filled, since r²SCAN would spread it out, and moves with the valence-band top from r²SCAN to HSE06. It isn't known whether the defect can turn positive.", "At a charge of −2, it has 6 O at 2.68 Å, where Y had 6 O at 2.31 Å. At a charge of −1 the defect has the localised hole. 70% of its orbital is on one O, with 10% on one Rb nearby. The O's 2 bonds to Y, of 2.26 Å, lengthen by 0.21 Å, and its 4 bonds to Rb, of 2.66 to 2.96 Å, change by between −0.08 and +0.01 Å.", "At a charge of −1 the defect can capture an electron from the conduction-band bottom, which frees 3.46 eV. The atoms then move, by 2.8 amu^½ Å in mass-weighted distance, and give 1.00 eV to phonons, so the emission peaks at 2.46 eV. Of that relaxation, 0.44 eV is the correction for the cell's size, mostly for the ions' polarisation beyond it. The motion and its forces are only those within the cell. By the forces that set off that motion, the phonons' mean energy is 38 meV, and so the Huang–Rhys factor is 26. That makes the band 0.46 eV wide at half its height in the cold, and 0.58 eV at 300 K. The two states' parabolas cross 1.5 eV up, which is the classical barrier to capture without light. Any error in HSE06's gap passes into these energies. Stiff modes rule the phonons' mean energy, so the Huang–Rhys factor is a lower bound. In our tests in GaN, this method's emission peaks were 0.15 to 0.9 eV too low.", "These further numbers aren't settled. States at a charge of +1 and 0 aren't counted, since this method can't put a further, loosely held hole on the same footing as the trapped first one. If they are counted, then by r²SCAN's own states, at +2, +1, 0, −1 and −2, without the trapped one, the metastable (0/−1) lies 0.27 eV above the valence-band top, and (+1/−1) lies 0.53 eV above the valence-band top. A carrier in a wide orbital is counted from its band edge there, and moves with it from r²SCAN to HSE06. The energy of so spread a hole depends on the cell. At its one k-point, the perfect crystal's highest filled level lies 0.04 eV below the valence-band top.", "By this method a hole also traps itself in the perfect crystal, by 0.51 eV, so no more than the rest of its depth binds it to the defect.", "These numbers aren't settled, and are only for information. With the Fermi level at the valence-band top, the formation energy came out at 3.57 eV or less at a charge of 0. A bound isn't a run's energy, but that of the next charge with a weakly bound carrier added.", "O₂ is taken as no richer than at 1000 K and 1 bar, and all else is at 0 K. With the Fermi level less than 2.47 eV below the conduction-band bottom its energy is below zero, so it would form until it had pushed the Fermi level back. The supercell's shape and volume were held, and the strain around this Rb reaches its images, so the formation energies may be too high or too low.", "Only the nearest neighbours are listed, so longer bonds may be left out. HSE06 often makes so wide a gap too narrow, by a few tenths of an eV or, in the widest, by over 2 eV, so levels may lie further from one edge or both than is given, and one just inside the true gap may be missed. The edges' error also passes into the formation energies of charged states, and of those with a shallow or localised carrier.", "Another form of this crystal is 2 meV per atom lower, so this one may be unstable to a distortion that this supercell can't hold."]}, "run_times": {"this_property": ["Our DFT code, r²SCAN single point (4 atoms, 196 k-points): 5 s on 4 vCPUs (AMD EPYC).", "Our DFT code, HSE06 single point with band energies (4 atoms, 81 k-points, bands at 2 k-points): 13 s on 16 vCPUs (AMD EPYC).", "Our DFT code, r²SCAN single point with band energies (4 atoms, 432 k-points, bands at 4 k-points): 6 s on 4 vCPUs (AMD EPYC).", "Our DFT code, r²SCAN DFPT Γ-point phonons, permittivity and Born charges with their ground state (4 atoms, 196 k-points, further k-points of its own for the field's response): 11 s on 4 vCPUs (AMD EPYC 9R45).", "pydefect, finite-size charge corrections, 22 runs: 2 to 3 s each on 4 vCPUs, summing to 47 s.", "Our DFT code, r²SCAN single point, 7 runs (48 atoms, 1 k-point): from 11 s to 1.7 min (charged cell) on 4 vCPUs (Intel Xeon), summing to 7.4 min.", "Our DFT code, r²SCAN single point with band energies (4 atoms, 432 k-points, bands at 22 k-points): 14 s on 4 vCPUs (Intel Xeon).", "Its runs, timed or not, include those on the perfect crystal, and any on an element, but not those behind its hull of competing phases."]}}